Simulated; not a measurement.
{"material": "amorphous Zr₀.₈P₀.₂O₁.₂₈N₀.₅₅ on GaN", "family": "amorphous insulators on GaN and silicon carbide", "design": {"channel": "GaN", "host": "Zr", "guest": "P", "share": 0.2, "nitrogen": 0.3}, "what": "one cell of amorphous Zr₀.₈P₀.₂O₁.₂₈N₀.₅₅", "formula": "Zr28N19O45P7", "method": "Quenched from the melt with the learned potential PET-MAD, which also gave the vibrations, and relaxed with its cell in r²SCAN (our DFT code). The gap with vibrations is from one snapshot, so its difference from the gap at rest is noisy. A gap is at Γ. It passes over one filled level for every 20 anions, and up to as many empty ones that are spread over fewer than ten atoms. The optical permittivity is from r²SCAN in VASP.", "check_against_measurements": {"summary": "Barriers for holes were compared with 18 photoemission values from three groups, mostly of simple oxides on GaN. A change of insulator within one group's values was 0.63 eV off, against 1.03 eV for predicting no change, but among the metal oxides alone it was hardly better than predicting no change. Barriers for electrons failed the same check (1.6 eV off, no better than no change), and oxynitrides, the interface's own dipole and the other properties are unchecked.", "properties": {"barrier for holes": {"bar": "missed, with an error in a change of 0.63 eV, where 0.5 was allowed and predicting no change gives 1.03", "least_change_taken_as_resolved": "0.65 eV"}}, "failed": {"barrier for electrons": "an error in a change of 1.63 eV, against a bar of 0.50 and 1.60 for predicting no change"}}, "known_limit": "Against 12 measured cases on GaN and SiC, ten of this method's conduction edges were within about 0.8 eV, as often high as low. MgO's was about 3 eV too low, and that of an oxide of Al and Ti 1.5 eV too high. So a change in the barrier for electrons between insulators was no better than predicting none.", "caveats": ["By our own rule, a cell is partly crystallised if its cations' strongest Bragg peak is over half a perfect crystal's. Glassy ones have 0.15 to 0.4 of it, and some lie between.", "The hybrid's gaps of these glasses can miss those of real films by about 2 eV either way. Silica's is 9.9 eV against a measured 8.9 (Afanas'ev and Stesmans, 2000), and MgO's barriers on GaN are 2.3 eV for holes and 0.1 for electrons, against a measured 1.2 and 2.8 (Supardan and colleagues, 2019)."], "quench_ps": 14.4, "partly_crystallised": false, "density_g_cm3": 4.854, "optical_permittivity_zz": 4.869, "gap_ev": {"r2scan": 3.299, "hse06": 4.172, "dielectric_dependent_pbe0": 4.555, "dielectric_dependent_pbe0_with_vibrations": 4.427}, "cations": {"P": {"anions_around": 4.0, "median_bond_angstrom": 1.581}, "Zr": {"anions_around": 6.357, "median_bond_angstrom": 2.173}}, "largest_force_left_ev_angstrom": 0.053, "structure_from_learned_potential": {"lattice_angstrom": [[10.882, 0.0, 0.0], [0.0, 10.882, 0.0], [0.0, 0.0, 10.882]], "sites_fractional": [["P", 0.1445, 0.8896, 0.6191], ["O", 0.567, 0.345, 0.2673], ["N", 0.7238, 0.5547, 0.571], ["O", 0.6308, 0.2844, 0.9954], ["Zr", 0.6434, 0.9082, 0.4733], ["Zr", 0.6639, 0.1831, 0.3341], ["Zr", 0.3238, 0.0175, 0.4019], ["Zr", 0.8681, 0.4207, 0.5794], ["O", 0.7786, 0.7262, 0.1243], ["N", 0.5608, 0.8448, 0.3048], ["N", 0.5437, 0.7688, 0.8343], ["Zr", 0.085, 0.2147, 0.4861], ["N", 0.8804, 0.7926, 0.7874], ["O", 0.7021, 0.5401, 0.2762], ["N", 0.2335, 0.576, 0.3835], ["Zr", 0.9686, 0.9696, 0.8828], ["Zr", 0.4383, 0.9095, 0.9113], ["N", 0.3827, 0.9826, 0.1813], ["P", 0.4576, 0.0193, 0.6432], ["Zr", 0.9494, 0.702, 0.0905], ["O", 0.4593, 0.5891, 0.2949], ["O", 0.2396, 0.7847, 0.6105], ["O", 0.5982, 0.0223, 0.6781], ["O", 0.034, 0.8027, 0.2269], ["Zr", 0.9821, 0.2031, 0.1839], ["P", 0.3214, 0.5739, 0.2646], ["O", 0.9408, 0.5867, 0.6942], ["O", 0.755, 0.5909, 0.8277], ["Zr", 0.8565, 0.7206, 0.5633], ["P", 0.3049, 0.0879, 0.1052], ["P", 0.5335, 0.9349, 0.1918], ["O", 0.5916, 0.0241, 0.9155], ["O", 0.7185, 0.3317, 0.4742], ["O", 0.4754, 0.142, 0.3611], ["Zr", 0.0538, 0.5057, 0.3503], ["Zr", 0.7137, 0.1054, 0.0289], ["O", 0.0922, 0.3965, 0.7986], ["Zr", 0.3908, 0.3028, 0.3361], ["O", 0.3204, 0.7882, 0.9832], ["N", 0.5129, 0.5004, 0.7936], ["Zr", 0.2377, 0.1193, 0.7651], ["N", 0.6276, 0.0477, 0.1846], ["O", 0.4894, 0.6386, 0.5394], ["N", 0.2078, 0.2619, 0.6384], ["O", 0.9667, 0.6126, 0.9234], ["Zr", 0.0156, 0.9076, 0.376], ["Zr", 0.2073, 0.846, 0.1349], ["O", 0.3226, 0.2729, 0.8524], ["O", 0.8286, 0.4055, 0.9902], ["N", 0.4407, 0.3927, 0.4929], ["O", 0.0037, 0.5574, 0.1835], ["O", 0.1162, 0.9226, 0.7534], ["Zr", 0.7078, 0.398, 0.1366], ["O", 0.5996, 0.2777, 0.7177], ["O", 0.2102, 0.8888, 0.3283], ["Zr", 0.42, 0.3466, 0.6795], ["Zr", 0.2564, 0.3593, 0.003], ["N", 0.3686, 0.9735, 0.749], ["O", 0.3425, 0.2222, 0.1274], ["O", 0.8032, 0.9394, 0.9677], ["O", 0.0833, 0.313, 0.0511], ["N", 0.719, 0.0752, 0.4717], ["O", 0.9153, 0.2188, 0.5539], ["O", 0.5432, 0.8413, 0.0815], ["O", 0.2445, 0.1905, 0.3749], ["O", 0.0662, 0.1372, 0.8403], ["Zr", 0.7457, 0.1684, 0.6368], ["O", 0.0371, 0.3218, 0.3206], ["Zr", 0.959, 0.2995, 0.8912], ["P", 0.8876, 0.6485, 0.813], ["O", 0.5708, 0.5613, 0.0577], ["Zr", 0.6049, 0.4822, 0.4364], ["N", 0.2684, 0.4922, 0.6758], ["Zr", 0.4468, 0.6198, 0.9335], ["O", 0.9082, 0.1428, 0.0072], ["N", 0.7977, 0.2451, 0.2016], ["O", 0.0597, 0.8551, 0.0077], ["Zr", 0.3097, 0.6203, 0.551], ["O", 0.2931, 0.5235, 0.9611], ["O", 0.3106, 0.0582, 0.9667], ["Zr", 0.6007, 0.6465, 0.6877], ["O", 0.1707, 0.0601, 0.142], ["N", 0.0658, 0.4144, 0.5482], ["O", 0.2822, 0.6752, 0.1766], ["N", 0.1689, 0.0146, 0.5429], ["O", 0.4121, 0.1538, 0.6229], ["N", 0.451, 0.9409, 0.5204], ["N", 0.832, 0.3328, 0.7487], ["P", 0.1547, 0.3983, 0.667], ["O", 0.8396, 0.8378, 0.4138], ["N", 0.6972, 0.8044, 0.6231], ["Zr", 0.7043, 0.8977, 0.8008], ["O", 0.0282, 0.8279, 0.5565], ["O", 0.9952, 0.0814, 0.3276], ["Zr", 0.677, 0.3978, 0.8448], ["O", 0.8273, 0.0461, 0.7539], ["O", 0.3048, 0.4425, 0.205], ["Zr", 0.6184, 0.6877, 0.1958], ["O", 0.9237, 0.5818, 0.4441]]}, "structure_after_r2scan": {"lattice_angstrom": [[10.806, 0.191, -0.056], [0.191, 10.845, -0.209], [-0.056, -0.209, 10.976]], "sites_fractional": [["P", 0.1549, 0.8816, 0.6145], ["O", 0.5629, 0.3457, 0.2733], ["N", 0.7235, 0.5534, 0.5706], ["O", 0.6305, 0.2861, 0.9948], ["Zr", 0.6502, 0.9077, 0.4717], ["Zr", 0.6673, 0.1834, 0.3362], ["Zr", 0.3314, 0.012, 0.3982], ["Zr", 0.8662, 0.4178, 0.5839], ["O", 0.7759, 0.7207, 0.1304], ["N", 0.5604, 0.8519, 0.302], ["N", 0.5472, 0.7739, 0.8338], ["Zr", 0.0842, 0.2108, 0.4857], ["N", 0.8868, 0.7923, 0.7816], ["O", 0.6944, 0.5408, 0.2788], ["N", 0.2251, 0.5799, 0.3794], ["Zr", 0.9735, 0.967, 0.8797], ["Zr", 0.44, 0.9122, 0.9116], ["N", 0.3827, 0.9867, 0.1784], ["P", 0.4619, 0.0217, 0.6441], ["Zr", 0.9479, 0.6998, 0.0952], ["O", 0.4481, 0.5975, 0.2888], ["O", 0.2553, 0.7777, 0.6062], ["O", 0.6022, 0.026, 0.6812], ["O", 0.0303, 0.8113, 0.2231], ["Zr", 0.9888, 0.1968, 0.1828], ["P", 0.3106, 0.5769, 0.26], ["O", 0.941, 0.5807, 0.6948], ["O", 0.7553, 0.5977, 0.8268], ["Zr", 0.864, 0.7225, 0.5682], ["P", 0.3008, 0.0904, 0.1061], ["P", 0.537, 0.939, 0.1891], ["O", 0.5904, 0.0247, 0.9191], ["O", 0.7161, 0.3312, 0.4761], ["O", 0.4789, 0.1444, 0.363], ["Zr", 0.0485, 0.5023, 0.3512], ["Zr", 0.7166, 0.1055, 0.0306], ["O", 0.0846, 0.3957, 0.7979], ["Zr", 0.3863, 0.3029, 0.3377], ["O", 0.3255, 0.7891, 0.9819], ["N", 0.5107, 0.5086, 0.7852], ["Zr", 0.2385, 0.1225, 0.7676], ["N", 0.6301, 0.0492, 0.1833], ["O", 0.4921, 0.6404, 0.5327], ["N", 0.2059, 0.2583, 0.6416], ["O", 0.9668, 0.6154, 0.9241], ["Zr", 0.0226, 0.9076, 0.3813], ["Zr", 0.2056, 0.8467, 0.1303], ["O", 0.3253, 0.2748, 0.8551], ["O", 0.8241, 0.4086, 0.9941], ["N", 0.4296, 0.4043, 0.4957], ["O", 0.9999, 0.5555, 0.1868], ["O", 0.1242, 0.9223, 0.747], ["Zr", 0.7058, 0.3941, 0.1386], ["O", 0.5982, 0.2807, 0.7225], ["O", 0.2164, 0.8861, 0.3198], ["Zr", 0.4168, 0.3452, 0.6822], ["Zr", 0.2576, 0.3619, 0.0078], ["N", 0.3751, 0.9803, 0.7495], ["O", 0.3396, 0.2234, 0.1314], ["O", 0.8076, 0.9381, 0.9669], ["O", 0.0846, 0.3126, 0.0508], ["N", 0.718, 0.0759, 0.474], ["O", 0.9166, 0.2136, 0.5584], ["O", 0.547, 0.8427, 0.0795], ["O", 0.2474, 0.1867, 0.3788], ["O", 0.0655, 0.1357, 0.8388], ["Zr", 0.7474, 0.1679, 0.6424], ["O", 0.035, 0.3177, 0.3196], ["Zr", 0.9591, 0.2988, 0.8935], ["P", 0.8891, 0.649, 0.8126], ["O", 0.5697, 0.5612, 0.0494], ["Zr", 0.6013, 0.4856, 0.4359], ["N", 0.2618, 0.4904, 0.6817], ["Zr", 0.4415, 0.6226, 0.9288], ["O", 0.9115, 0.1415, 0.0063], ["N", 0.7972, 0.2412, 0.2003], ["O", 0.0613, 0.8557, 0.005], ["Zr", 0.3153, 0.5973, 0.5457], ["O", 0.2963, 0.5228, 0.9638], ["O", 0.3023, 0.0614, 0.968], ["Zr", 0.6001, 0.6509, 0.6834], ["O", 0.1664, 0.0664, 0.1439], ["N", 0.0643, 0.4106, 0.5473], ["O", 0.2625, 0.6698, 0.1688], ["N", 0.1684, 0.0031, 0.5329], ["O", 0.4137, 0.1554, 0.6218], ["N", 0.4562, 0.9412, 0.5209], ["N", 0.8283, 0.3341, 0.7523], ["P", 0.1501, 0.3968, 0.6697], ["O", 0.845, 0.8394, 0.4222], ["N", 0.6984, 0.8045, 0.6227], ["Zr", 0.7055, 0.8989, 0.802], ["O", 0.0389, 0.8169, 0.554], ["O", 0.9979, 0.0801, 0.3293], ["Zr", 0.6751, 0.405, 0.8501], ["O", 0.8274, 0.0474, 0.7597], ["O", 0.3009, 0.4415, 0.2033], ["Zr", 0.6131, 0.6867, 0.1936], ["O", 0.9178, 0.5791, 0.4455]]}, "run_times": ["r²SCAN and HSE06 on the channel's crystal in our DFT code (4 atoms): 11 s on 16 vCPUs (Intel Xeon).", "melt, quench and vibrations of the glass with PET-MAD, 6 runs (99 atoms): 2,165 to 2,662 s each on 4 vCPUs (AMD EPYC).", "r²SCAN relaxation of the glass in our DFT code, 6 runs (99 atoms): 220 to 356 s each on 16 vCPUs (AMD EPYC, Intel Xeon).", "levels of the glass in our DFT code, once with HSE06 and twice with dielectric-dependent PBE0, 6 runs (99 atoms): 298 to 608 s each on 16 vCPUs (Intel Xeon).", "melt and quench of the insulator on the channel with PET-MAD, 10 runs (289 atoms): 1,071 to 1,957 s each on 16 vCPUs (AMD EPYC).", "r²SCAN relaxation of the stack in our DFT code, 10 runs (379 atoms): 450 to 941 s each on 16 vCPUs (Intel Xeon)."]}